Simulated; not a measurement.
{"formula": "Nb2Se9", "space_group": "P-1", "property": "surface energy and band edges", "of": {"face": "(0 1 -1)", "termination": "3 Se, with 2 Se at 0.74 Å beneath it as cut"}, "method": {"name": "r²SCAN+rVV10 on a slab, with HSE06 for the band edges that are marked so", "program": "dft", "known_error": "In our tests on ten faces, ionisation energies were on average 0.4 eV off in HSE06 and 0.8 in r²SCAN, and up to 1.1 and 1.7 too low (MgO), and seven faces' affinities 0.3 and 0.4 eV off on average, and up to 0.9 and 1.2; the surface energy is untested."}, "notes": ["Layers, chains or molecules can stay where the learned potential left them, with forces under the limit, so the outer atoms' moves are unsure.", "The cut breaks no bond between nearest neighbours.", "The slab is bare and stoichiometric. A learned potential (PET-OMat) chose its cut and starting positions, from which r²SCAN+rVV10 relaxed it, with its middle held. A reconstruction may have been missed."], "caution": "The crystal's structure or ground state is in some doubt; see the notes after the results.", "structure": {"cell": {"a": 8.213, "b": 8.351, "c": 8.464, "alpha": 98.83, "beta": 94.66, "gamma": 91.96}, "sites": [["Nb", "2i", 0.0838, 0.1375, 0.1023], ["Nb", "2i", 0.4109, 0.4022, 0.3626], ["Se", "2i", 0.0515, 0.5936, 0.7793], ["Se", "2i", 0.0759, 0.8405, 0.1747], ["Se", "2i", 0.1089, 0.2878, 0.4146], ["Se", "2i", 0.1666, 0.0258, 0.8104], ["Se", "2i", 0.2303, 0.4265, 0.0884], ["Se", "2i", 0.311, 0.6824, 0.5046], ["Se", "2i", 0.4046, 0.0954, 0.1913], ["Se", "2i", 0.4646, 0.3039, 0.6445], ["Se", "2i", 0.4734, 0.6889, 0.917]], "relaxed_in": "r²SCAN+rVV10", "starting_structure": "a calculated one from the Materials Project", "slab": {"atoms": 66, "thickness_A": 19.1, "surface_cell": {"a": 8.21, "b": 10.94, "gamma": 84.9}}}, "values": {"surface_energy_J_per_m2": 0.16, "ionisation_energy_eV": 5.01, "electron_affinity_eV": 4.11, "ionisation_energy_hse06_eV": 5.3, "electron_affinity_hse06_eV": 3.82, "gap_at_face_eV": 0.9, "tensile_surface_stress_averaged_over_directions_N_per_m": 0.0, "outer_atoms_move_out_from_slab_middle_A": {"Se": 0.01}}, "ground_state": {"method": "r²SCAN+rVV10", "program": "dft", "energy_above_hull_meV_per_atom": 0, "magnetic_order": "none"}, "notes_on_the_results": {"notes": ["The remaining notes are on the crystal's structure and ground state.", "At its size, the gap in r²SCAN+rVV10 is typically 20 to 40% too narrow, by our tests, and can be under half the real one."]}, "run_times": {"this_property": ["The learned potential PET-OMat, first guess at the structure, which DFT may not use (22 atoms): 12 s on 4 vCPUs (AMD EPYC).", "The learned potential PET-OMat, screening and relaxations of candidate slabs, 3 runs (at most 128 atoms): from 1.7 min (1 face) to 9.1 min (15 faces) on 16 vCPUs (AMD EPYC), summing to 13 min.", "r²SCAN+rVV10 relaxation in a fixed cell, 6 runs (cell with vacuum): from 42 s (66 atoms, 9 k-points, 2 steps) to 87 s (66 atoms, 6 k-points, 8 steps) on 16 vCPUs (AMD EPYC), summing to 5.8 min.", "r²SCAN+rVV10 single point, 12 runs: from 17 s (44 atoms, 4 k-points, cell with vacuum) to 55 s (66 atoms, 12 k-points, cell with vacuum) on 16 vCPUs (AMD EPYC), summing to 6.3 min.", "r²SCAN+rVV10 single point with band energies, 5 runs: from 11 s (22 atoms, 36 k-points, bands at 1 k-point) to 2.9 min (66 atoms, 12 k-points, bands at 17 k-points, cell with vacuum) on 16 vCPUs, summing to 7.0 min.", "HSE06 single point with band energies (22 atoms, 24 k-points, bands at 3 k-points): 52 s on 32 vCPUs (AMD EPYC).", "HSE06 single point, 3 runs (44 atoms, 4 k-points, cell with vacuum): 19 to 95 min each on 32 vCPUs (AMD EPYC), summing to 3.4 h.", "Together these used 116 vCPU-hours.", "These runs were for 3 cuts of its faces together."]}}